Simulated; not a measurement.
{"formula": "K3NpZr2S6", "space_group": "C2/m", "property": "Bader charges", "method": {"name": "r²SCAN, with Bader's analysis of the density", "program": "our DFT code", "known_error": "In our tests on over 100 crystals, our DFT code's and VASP's mean charges of an element differed by 0.01 e in the median, and by about 0.3 e at most, in perchlorates, where our DFT code's match a calculation with all the electrons."}, "notes": ["A Bader charge is not an oxidation state: in a salt it's usually smaller, and in an alloy it also counts how the atoms share the space.", "Our own script averages the atoms' charges, and gives any maximum of the density on a bond between two like atoms of a non-metal or metalloid to those atoms.", "Electrons between the atoms, as in an electride, count as an atom's unless the density has a maximum there.", "The values leave out spin–orbit coupling.", "The remaining notes are on the crystal's structure and ground state.", "A partly filled 5f shell has several states in r²SCAN, and a calculation can end in one that is up to 0.1 eV per atom above the lowest, with another gap and another ranking of the magnetic orders. In our tests, r²SCAN's volumes for metals with moments on uranium, plutonium or americium ran from 6% too small to 15% too large.", "The ground state's moments on neptunium are the spins alone, without the orbital moments that spin–orbit coupling brings. The real moments on neptunium, and their order, may be quite different, and in many such metals they vanish.", "DFT can miss strong correlation in the 5f bands of neptunium, so the real states at the Fermi level may be quite different.", "r²SCAN can give a metal moments that are too large, or that the real one lacks, and can choose the wrong order."], "values": {"mean_charges_e": {"K": 0.79, "Np": 1.82, "Zr": 1.98, "S": -1.36}, "mean_basin_volumes_Å3": {"K": 20.3, "Np": 20.7, "Zr": 14.1, "S": 29.8}}, "structure": {"cell": {"a": 6.758, "b": 11.584, "c": 7.705, "beta": 106.64}, "sites": [["K", "2a", 0, 0, 0], ["K", "4g", 0, 0.3346, 0], ["Np", "2d", 0, 0.5, 0.5], ["Zr", "4h", 0, 0.1595, 0.5], ["S", "4i", 0.222, 0, 0.7067], ["S", "8j", 0.2431, 0.3251, 0.7001]], "relaxed_in": "r²SCAN", "starting_structure": "a calculated one from the Alexandria database"}, "ground_state": {"method": "r²SCAN", "program": "our DFT code", "energy_above_hull_meV_per_atom": 26, "magnetic_order": "antiferromagnetic"}, "run_times": {"this_property": ["Our DFT code, r²SCAN single point with Bader charges (24 atoms, 180 k-points, spin-polarised): 60 s on 16 vCPUs (AMD EPYC)."]}}